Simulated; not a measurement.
{"formula": "Cr2VMoO6", "space_group": "R3", "property": "a calculation that gave no result", "of": {"calculation": "magnetocrystalline anisotropy", "settings": {"functional": "r2SCAN", "self-consistent": false}}, "method": {"name": "magnetocrystalline anisotropy, for the crystal as relaxed in r²SCAN+U (U = 1 eV on Cr, 1 eV on V and 2.7 eV on Mo)", "program": "our DFT code"}, "notes": ["The remaining notes are on the crystal's structure and ground state.", "In r²SCAN+U, our DFT code puts Mo₂O₃, of which our lists have no measured sample, 0.2 eV per Mo below a mixture of Mo and MoO₂, with the metal at its fitted energy. VASP, whose U acts on other orbitals, puts it 0.1 eV above. So the energy of a reaction in which trivalent Mo changes its valence is unsure by a few tenths of an eV per Mo, which can bear on the energy above the hull.", "The gap in r²SCAN+U may be too narrow, but a U on Mo or W can also open a gap in a crystal that is really a metal.", "r²SCAN+U can choose the wrong magnetic order, or give one to a crystal that really has none."], "structure": {"cell": {"a": 5.077, "c": 13.95}, "sites": [["Cr", "3a", 0, 0, 0], ["Cr", "3a", 0, 0, 0.4994], ["V", "3a", 0, 0, 0.697], ["Mo", "3a", 0, 0, 0.1957], ["O", "9b", 0.0118, 0.3196, 0.0939], ["O", "9b", 0.0214, 0.7128, 0.598]], "relaxed_in": "r²SCAN+U (U = 1 eV on Cr, 1 eV on V and 2.7 eV on Mo)", "starting_structure": "a calculated one from the Alexandria database"}, "ground_state": {"method": "r²SCAN+U", "program": "our DFT code", "energy_above_hull_meV_per_atom": 22, "magnetic_order": "ferrimagnetic"}, "notes_on_the_results": {"notes": ["The anisotropy is not settled, since the spins' response to spin–orbit coupling comes out unstable. An unstable response may be the method's fault, or the calculated collinear order may be no minimum."]}, "run_times": {"this_calculation": ["Our DFT code, r²SCAN single point with force-theorem magnetic anisotropy, stopped by an error, 3 runs (10 atoms, 98 k-points, spin-polarised): 22 to 46 s each on 16 vCPUs (AMD EPYC), summing to 1.7 min."]}}